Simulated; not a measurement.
{"material": "amorphous As₃₁Ge₃₀Se₃₉", "family": "infrared chalcogenide glasses", "design": {"base": "Ge", "second": "As", "second_percent": 31, "third": "Se", "third_percent": 39, "fourth": null, "fourth_percent": 0}, "nominal_atomic_percent": {"As": 31.0, "Ge": 30.0, "Se": 39.0}, "method": "One cell of this glass, which learned potentials quenched from the melt and DFT then relaxed. One cell's values scatter about the glass's. The melts were cooled under a load, which was chosen to bring six trial glasses near their measured densities. So fast a quench leaves more disorder than a real glass has, and the composition may really crystallise or unmix. VASP then calculated the cells in r²SCAN+rVV10 at one k-point, without spin. A cell counts as relaxed if no force is over 0.15 eV/Å. A learned potential proposes how the ions follow a strain or a field, and directions in which it slides are pinned. That can leave one cell's modulus a fifth too high. The moduli are Voigt's averages, an upper bound. Neighbours are counted within 0.4 Å of the sum of their covalent radii but not across four-membered rings, and their means are over the atoms. The mean bond length averages each kind of bond's median. The formation energy is from the elements' crystals and molecules, whose runs had their own cutoff and k-meshes, with no correction. The electrons' responses are plain r²SCAN's. The spectrum is of independent electrons on a finer mesh, with the empty bands raised by HSE06's shift. Tauc's line is fitted where α is 100,000 to 400,000 per cm. The index is at 1550 nm, from that spectrum alone. The index leaves out the defects' absorption, below the Tauc gap or under 0.25 eV in r²SCAN. A nearly gapless cell's index can be a fifth from the others'.", "check_against_measurements": {"summary": "Against measurements on chalcogenide films and glasses, this method's mean error, and its root-mean-square error in a change, were: density 3% low and 4% (32 cases, and 1 with no value); Young's modulus 14% low and 20% (32 cases); index 7% high and 11% (18 cases); dielectric constant κ 4% high and 24% (8 cases, and 2 with no value); Tauc gap 22% low and 29% (27 cases). Over amorphous materials of all sorts, they were 1% high and 2% for 50 bond lengths, and 1% high and 13% for 53 coordination numbers. Between like materials the Tauc gap did no better than predicting no change. There were too few cases to judge dielectric constant κ. No formation energy or thermal conductivity was compared.", "properties": {"density": {"bar": "met", "least_change_taken_as_resolved": "10%"}, "Young's modulus": {"bar": "missed, with an error in a change of 20%, against a bar of 13% and 44% for predicting no change", "least_change_taken_as_resolved": "22%"}, "refractive index": {"bar": "missed, with an error in a change of 11%, against a bar of 3.5% and 22% for predicting no change", "least_change_taken_as_resolved": "13%"}, "mean bond length": {"bar": "missed, with an error in a change of 2.7% among films, against a bar of 2% and 22% for predicting no change", "least_change_taken_as_resolved": "4%"}, "mean coordination number": {"bar": "missed, with an error in a change of 13% (15% among films), against a bar of 10% and 69% for predicting no change", "least_change_taken_as_resolved": "17%"}}, "failed": {"Tauc gap, between like materials": "an error in a change of 29%, against a bar of 9% and 24% for predicting no change"}}, "atoms_in_the_cell": {"As": 32, "Ge": 31, "Se": 40}, "density_g_per_cm3": 4.542, "youngs_modulus_gpa": 22.964, "mean_coordination": 2.893, "mean_bond_length_angstrom": 2.445, "formation_energy_ev_per_atom": -0.054, "static_dielectric_constant": 12.748, "refractive_index": 3.195, "tauc_gap_ev": 1.188, "bulk_modulus_gpa": 17.008, "shear_modulus_gpa": 9.006, "electronic_dielectric_constant": 9.166, "hse06_gap_between_levels_at_gamma_ev": 0.986, "failures": [], "structure_from_the_learned_potential": {"cubic_cell_side_angstrom": 14.073, "positions_angstrom": {"As": [[12.352, 5.23, 13.046], [4.605, 9.438, 9.603], [10.531, 13.386, 6.823], [3.903, 4.167, 10.153], [10.414, 2.386, 2.666], [1.555, 11.695, 8.206], [2.227, 10.035, 9.958], [10.815, 10.127, 4.808], [10.072, 6.782, 1.781], [8.807, 4.38, 10.925], [5.609, 2.38, 10.132], [9.986, 5.813, 13.583], [9.652, 10.527, 0.06], [13.674, 1.33, 5.389], [3.498, 1.916, 13.412], [9.92, 11.609, 8.39], [13.85, 13.936, 2.224], [8.778, 0.016, 13.394], [4.711, 8.602, 3.277], [1.264, 13.646, 5.913], [11.663, 10.327, 1.471], [13.291, 4.381, 1.109], [9.865, 2.906, 6.252], [6.72, 11.691, 1.284], [3.389, 4.218, 12.57], [10.053, 7.689, 11.982], [8.988, 12.624, 1.245], [7.908, 9.518, 1.503], [12.173, 12.013, 5.555], [12.121, 14.002, 3.978], [0.538, 2.024, 3.17], [12.175, 7.933, 1.164]], "Ge": [[0.821, 1.924, 9.087], [1.386, 7.37, 5.531], [8.397, 10.874, 4.75], [11.301, 4.699, 2.468], [6.728, 8.288, 13.785], [13.167, 7.878, 6.57], [7.409, 3.613, 8.957], [11.541, 2.903, 12.756], [6.588, 1.031, 0.204], [7.993, 2.765, 2.635], [1.626, 9.011, 12.544], [2.587, 9.234, 4.307], [5.81, 4.736, 12.589], [3.041, 1.61, 3.049], [1.536, 7.776, 9.351], [5.465, 11.755, 10.018], [13.706, 1.79, 12.29], [9.928, 1.939, 0.284], [6.044, 11.491, 12.981], [13.588, 10.489, 7.068], [13.858, 12.659, 9.58], [8.292, 4.785, 5.701], [2.954, 1.354, 6.504], [4.071, 6.244, 2.429], [13.727, 13.391, 11.913], [4.336, 0.93, 8.564], [11.543, 5.958, 6.098], [12.916, 10.898, 13.474], [4.44, 9.016, 7.109], [1.53, 12.847, 3.544], [0.567, 6.148, 2.293]], "Se": [[10.316, 2.523, 10.742], [6.06, 6.213, 0.586], [10.219, 6.18, 10.087], [7.838, 3.298, 0.253], [7.566, 11.516, 11.119], [6.895, 4.513, 3.79], [11.55, 12.591, 12.446], [5.457, 5.97, 10.501], [9.515, 9.772, 6.896], [13.218, 7.77, 3.323], [5.553, 13.034, 8.029], [12.146, 10.866, 9.131], [8.324, 1.809, 7.702], [0.926, 12.115, 13.476], [3.368, 10.762, 5.953], [6.804, 5.349, 7.47], [3.572, 13.425, 2.515], [7.699, 7.917, 11.657], [1.596, 3.171, 7.257], [8.621, 13.189, 5.461], [1.137, 1.958, 0.017], [9.498, 6.79, 5.233], [1.856, 5.398, 4.233], [0.249, 3.488, 10.703], [12.422, 4.387, 4.55], [4.354, 2.311, 4.9], [2.226, 7.167, 0.961], [6.891, 0.714, 2.697], [0.989, 10.561, 3.153], [4.358, 12.8, 11.884], [1.915, 6.777, 11.414], [4.019, 3.056, 1.419], [5.833, 8.05, 5.372], [13.277, 9.042, 12.062], [13.434, 7.106, 8.831], [2.975, 7.003, 7.434], [12.961, 0.581, 8.607], [11.092, 4.286, 7.797], [2.486, 0.528, 10.103], [4.781, 9.468, 13.161]]}}, "structure_relaxed_by_dft": {"cubic_cell_side_angstrom": 14.186, "positions_angstrom": {"As": [[12.42, 5.223, 13.202], [4.626, 9.517, 9.625], [10.776, 13.458, 6.958], [3.936, 4.203, 10.227], [10.576, 2.396, 2.674], [1.776, 11.979, 8.372], [2.247, 10.136, 9.949], [11.005, 10.297, 4.788], [10.097, 6.754, 1.838], [8.838, 4.451, 11.05], [5.669, 2.403, 10.282], [10.027, 5.717, 13.778], [9.61, 10.551, 0.027], [13.831, 1.353, 5.429], [3.421, 1.994, 13.464], [10.281, 11.621, 8.496], [13.964, 14.087, 2.236], [8.798, 14.147, 13.593], [4.757, 8.671, 3.308], [1.368, 13.821, 5.885], [11.669, 10.351, 1.382], [13.43, 4.419, 1.138], [9.94, 2.942, 6.371], [6.644, 11.728, 1.235], [3.253, 4.307, 12.621], [10.089, 7.648, 12.203], [8.968, 12.616, 1.274], [7.864, 9.557, 1.494], [12.395, 12.13, 5.622], [12.283, 14.095, 4.075], [0.537, 2.066, 3.191], [12.174, 7.941, 1.157]], "Ge": [[0.836, 2.012, 9.164], [1.276, 7.538, 5.52], [8.606, 11.035, 4.867], [11.444, 4.727, 2.509], [6.703, 8.26, 13.909], [13.147, 8.051, 6.635], [7.458, 3.653, 9.092], [11.575, 2.886, 12.885], [6.596, 0.935, 0.37], [8.148, 2.735, 2.738], [1.635, 9.157, 12.534], [2.598, 9.305, 4.292], [5.747, 4.621, 12.69], [3.054, 1.699, 3.032], [1.511, 7.865, 9.303], [5.422, 11.875, 10.045], [13.734, 1.767, 12.36], [10.002, 1.886, 0.317], [6.004, 11.487, 13.028], [14.154, 10.678, 7.0], [14.078, 12.813, 9.657], [8.376, 4.807, 5.824], [3.007, 1.468, 6.528], [4.089, 6.277, 2.532], [13.727, 13.477, 11.98], [4.387, 1.048, 8.623], [11.686, 5.992, 6.219], [12.92, 10.907, 13.479], [4.435, 9.114, 7.114], [1.583, 12.988, 3.502], [0.599, 6.238, 2.284]], "Se": [[10.309, 2.533, 10.872], [6.07, 6.178, 0.612], [10.317, 6.218, 10.249], [7.882, 3.216, 0.347], [7.523, 11.6, 11.171], [7.117, 4.571, 3.804], [11.549, 12.591, 12.402], [5.534, 5.981, 10.643], [9.794, 9.835, 6.919], [13.294, 7.833, 3.285], [5.493, 13.177, 8.07], [12.56, 10.91, 9.066], [8.403, 1.843, 7.85], [0.765, 12.211, 13.601], [3.324, 10.856, 5.974], [6.8, 5.323, 7.54], [3.626, 13.632, 2.479], [7.75, 7.918, 11.809], [1.576, 3.261, 7.31], [8.811, 13.318, 5.676], [1.089, 1.865, 14.162], [9.591, 6.81, 5.387], [1.804, 5.508, 4.272], [0.113, 3.515, 10.794], [12.446, 4.359, 4.641], [4.333, 2.491, 4.88], [2.29, 7.305, 1.02], [6.975, 0.73, 2.885], [1.085, 10.693, 3.048], [4.289, 12.802, 11.953], [2.083, 6.969, 11.376], [3.924, 3.181, 1.365], [5.903, 8.178, 5.445], [13.387, 9.02, 12.134], [13.601, 6.993, 8.791], [2.945, 7.125, 7.382], [13.146, 0.589, 8.644], [11.237, 4.287, 7.895], [2.555, 0.742, 10.227], [4.772, 9.444, 13.236]]}}, "run_times": ["melt and quench on a learned NEP in LAMMPS, and an anneal on PET-MAD-S 1.6, 6 runs (97 to 103 atoms): 737 to 1,331 s each on 4 vCPUs (AMD EPYC, Intel Xeon).", "r²SCAN+rVV10 relaxation in VASP, 6 runs (97 to 103 atoms): 491 to 1,533 s each on 16 vCPUs (AMD EPYC, Intel Xeon).", "r²SCAN response to a field in VASP, with no result: 5,835 s on 16 vCPUs (AMD EPYC).", "r²SCAN+rVV10 elastic constants in VASP, 6 runs (97 to 103 atoms): 662 to 1,570 s each on 16 vCPUs (AMD EPYC, Intel Xeon).", "HSE06 levels in VASP, 4 runs (97 to 103 atoms): 158 to 241 s each on 16 vCPUs (AMD EPYC, Intel Xeon).", "r²SCAN optical spectrum in VASP, 4 runs (97 to 103 atoms): 304 to 610 s each on 16 vCPUs (AMD EPYC, Intel Xeon).", "r²SCAN response to a field in VASP, 3 runs (97 to 103 atoms): 1,370 to 3,861 s each on 16 vCPUs (AMD EPYC, Intel Xeon).", "r²SCAN+rVV10 force constants in VASP, 3 runs (97 to 103 atoms): 456 to 850 s each on 16 vCPUs (AMD EPYC)."]}